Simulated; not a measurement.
{"series": "Reductive elimination of H–NHMe from MH(NHMe), in the gas", "what_changes": "the central atom, M", "about": "These values are gathered from the members' own records, and the series may have further members that aren't given here. A pair of members is compared in the methods that have both. The methods disagree on it if two put it in opposite orders, each by more than any stated margin, and it's otherwise too close to tell if one is within that margin. Signs are counted likewise. A percentage is null where the mean size is within the margin. Agreement between methods doesn't show that they're right.", "quantities": [{"quantity": "the reaction's enthalpy at 298 K, in kJ/mol", "methods_and_checks": ["Single points, in Gaussian bases, on PBE0-D3(BJ) structures, with shared vibrational and spin–orbit terms. CCSD(T) is in a triple-zeta basis, with MP2's correction to quadruple zeta. A member may never have been made. The check that follows covers only the members that are marked as within it. On 16 measured enthalpies of reductive elimination (of H2, CH4, SiH4 or a halogen, mostly from groups 13 and 14), ωB97M-V is off by a mean of 11 kJ/mol (3.7%), and passes the marks that were set beforehand."], "members": [{"member": "SeH(NHMe)", "ωB97M-V": 113.8, "PBE0-D3(BJ)": 125.5, "r²SCAN-D4": 126.9, "ωB97M(2)": 122.8, "CCSD(T)": 114.8}, {"member": "TeH(NHMe)", "note": "Te has a degenerate ground state, whose spin–orbit lowering (about 27 kJ/mol to first order) is treated only roughly, and may be missed in part or wholly. Every method shares that error.", "ωB97M-V": 45.5, "PBE0-D3(BJ)": 56.3, "r²SCAN-D4": 54.0, "ωB97M(2)": 55.0, "CCSD(T)": 50.1}], "agreement": {"margin": 4.0, "all methods": {"on_each_member's_sign": {"agree": 2, "disagree": 0}, "on_each_pair's_order": {"agree": 1, "disagree": 0}}, "PBE0-D3(BJ) against ωB97M-V": {"on_each_member's_sign": {"agree": 2, "disagree": 0}, "on_each_pair's_order": {"agree": 1, "disagree": 0}, "mean_difference": 11.2, "mean_absolute_difference_as_percent_of_the_mean_size": 14.1, "mean_absolute_difference_in_changes_between_members_as_percent_of_their_mean_size": 1.3}, "r²SCAN-D4 against ωB97M-V": {"on_each_member's_sign": {"agree": 2, "disagree": 0}, "on_each_pair's_order": {"agree": 1, "disagree": 0}, "mean_difference": 10.8, "mean_absolute_difference_as_percent_of_the_mean_size": 13.6, "mean_absolute_difference_in_changes_between_members_as_percent_of_their_mean_size": 6.7}, "ωB97M(2) against ωB97M-V": {"on_each_member's_sign": {"agree": 2, "disagree": 0}, "on_each_pair's_order": {"agree": 1, "disagree": 0}, "mean_difference": 9.25, "mean_absolute_difference_as_percent_of_the_mean_size": 11.6, "mean_absolute_difference_in_changes_between_members_as_percent_of_their_mean_size": 0.7}, "CCSD(T) against ωB97M-V": {"on_each_member's_sign": {"agree": 2, "disagree": 0}, "on_each_pair's_order": {"agree": 1, "disagree": 0}, "mean_difference": 2.8, "mean_absolute_difference_as_percent_of_the_mean_size": 3.5, "mean_absolute_difference_in_changes_between_members_as_percent_of_their_mean_size": 5.3}}}, {"quantity": "the saddle point's enthalpy over the separate reactants at 298 K, in kJ/mol", "methods_and_checks": ["Single points, in Gaussian bases, on PBE0-D3(BJ) structures, with shared vibrational and spin–orbit terms. CCSD(T) is in a triple-zeta basis, with MP2's correction to quadruple zeta. A member may never have been made. The check that follows covers only the members that are marked as within it. A check on 9 measured activation energies (of β-hydride elimination from alkyls of B, Al and Ga, and of the decay of SiH4, Si2H6 and GeH4) missed its marks, as only 5 gave a saddle in PBE0. With ωB97M-V added for such saddles, 9 of the same cases give one, and ωB97M-V is off by a mean of 10 kJ/mol (6.3%), and most on Si2H6, whose saddle lies under its products. Its changes between like molecules are 83% off, and too few are clear for a verdict."], "members": [{"member": "SeH(NHMe)", "note": "The saddle is a singlet, and leads to products of that spin or to their complex. Reaching the triplet product needs a change of spin, and a saddle in that spin may lie lower.", "ωB97M-V": 149.3, "PBE0-D3(BJ)": 141.6, "r²SCAN-D4": 135.7, "ωB97M(2)": 147.8, "CCSD(T)": 143.8}, {"member": "TeH(NHMe)", "note": "The saddle is a singlet, and leads to products of that spin or to their complex. Reaching the triplet product needs a change of spin, and a saddle in that spin may lie lower. Te has a degenerate ground state, whose spin–orbit lowering (about 27 kJ/mol to first order) is treated only roughly, and may be missed in part or wholly. Every method shares that error.", "ωB97M-V": 150.1, "PBE0-D3(BJ)": 139.7, "r²SCAN-D4": 133.6, "ωB97M(2)": 146.3, "CCSD(T)": 141.9}], "agreement": {"margin": 4.0, "all methods": {"on_each_member's_sign": {"agree": 2, "disagree": 0}, "on_each_pair's_order": {"agree": 0, "disagree": 0, "too_close_to_tell": 1}}, "PBE0-D3(BJ) against ωB97M-V": {"on_each_member's_sign": {"agree": 2, "disagree": 0}, "on_each_pair's_order": {"agree": 0, "disagree": 0, "too_close_to_tell": 1}, "mean_difference": -9.05, "mean_absolute_difference_as_percent_of_the_mean_size": 6.0, "mean_absolute_difference_in_changes_between_members_as_percent_of_their_mean_size": null}, "r²SCAN-D4 against ωB97M-V": {"on_each_member's_sign": {"agree": 2, "disagree": 0}, "on_each_pair's_order": {"agree": 0, "disagree": 0, "too_close_to_tell": 1}, "mean_difference": -15.1, "mean_absolute_difference_as_percent_of_the_mean_size": 10.1, "mean_absolute_difference_in_changes_between_members_as_percent_of_their_mean_size": null}, "ωB97M(2) against ωB97M-V": {"on_each_member's_sign": {"agree": 2, "disagree": 0}, "on_each_pair's_order": {"agree": 0, "disagree": 0, "too_close_to_tell": 1}, "mean_difference": -2.65, "mean_absolute_difference_as_percent_of_the_mean_size": 1.8, "mean_absolute_difference_in_changes_between_members_as_percent_of_their_mean_size": null}, "CCSD(T) against ωB97M-V": {"on_each_member's_sign": {"agree": 2, "disagree": 0}, "on_each_pair's_order": {"agree": 0, "disagree": 0, "too_close_to_tell": 1}, "mean_difference": -6.85, "mean_absolute_difference_as_percent_of_the_mean_size": 4.6, "mean_absolute_difference_in_changes_between_members_as_percent_of_their_mean_size": null}}}]}